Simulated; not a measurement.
{"formula": "BaSc2Si3O10", "space_group": "P2_1/m", "property": "doping limits", "method": {"name": "r²SCAN supercells of the charged native defects, at one k-point, corrected for their size, and set against HSE06's band edges", "program": "VASP 6.6.1, with our DFT code for the band edges and the permittivity, and pydefect 0.10.1 for the correction", "known_error": "Where two crystals' limits differed by 0.75 eV or more, the one with the lower value had reached the higher measured carrier density in 26 of 26 p-type pairs, mostly against three oxides, and 36 of 47 n-type ones, and in wide gaps the limits can be too hopeful by 0.7 eV or more."}, "notes": ["The limits are from vacancies of Ba, Sc, Si and O; the vacancy of a whole Si₃O₁₀ ion; interstitial Ba, Sc, Si and O; the antisites O on Ba, O on Sc, O on Si, Ba on O, Sc on O, Sc on Ba, Si on O, Si on Sc, Ba on Sc and Sc on Si. Of the sites of O, only three were calculated. Net charges are in brackets, with any spin. With its electrons paired, each is taken at its usual charges, or, if it has none, at growing charges of both signs, up to one that is too great for it, and beyond 4 only as far as its ions' full charges lead. Unpaired electrons are tried where one of those states has a level for them. A listed state needn't be the defect's stable one anywhere in the gap, and at a high charge may include carriers that the host traps beside it. No molecular ion was calculated as an interstitial. The supercell has 96 atoms, and its images lie 9.6 Å apart. There, at one mean-value k-point, away from Γ, VASP relaxed 167 defect structures with PBEsol, and then, with r²SCAN, each defect's best at each charge that it held. A relaxation stops, often at its first step in the second functional, once it is predicted to gain under 4 meV more in the first or 8 meV in the second, and that gain is counted. One that runs out of steps may have up to 50 meV left. The size correction (after Kumagai and Oba) uses a static permittivity of 9.6 to 10.5 by axis.", "A limit is the Fermi level at which the first of these native defects costs nothing, and says nothing of whether a dopant dissolves or is shallow.", "The remaining notes are on the crystal's structure and ground state.", "The gap in r²SCAN is typically 20 to 30% too narrow, by our tests."], "caution": "Some of these results are doubtful; see the notes after them.", "values": {"host_band_gap_eV": 6.84, "p_type_limit_above_valence_band_eV": 1.48, "n_type_limit_below_conduction_band_eV": 1.07, "growth_for_these_limits": "the best for each doping", "are_only_lower_bounds": true}, "structure": {"cell": {"a": 5.281, "b": 11.948, "c": 6.602, "beta": 107.19}, "sites": [["Ba", "2e", 0.2396, 0.25, 0.4758], ["Sc", "4f", 0.1518, 0.6018, 0.1777], ["Si", "2e", 0.427, 0.25, 0.0121], ["Si", "4f", 0.3028, 0.5537, 0.7104], ["O", "2e", 0.1238, 0.25, 0.8614], ["O", "2e", 0.6539, 0.25, 0.8928], ["O", "4f", 0.102, 0.5424, 0.8577], ["O", "4f", 0.1482, 0.6116, 0.4865], ["O", "4f", 0.4566, 0.0608, 0.6989], ["O", "4f", 0.4587, 0.1424, 0.1686]], "relaxed_in": "r²SCAN", "starting_structure": "a measured one from the Crystallography Open Database"}, "ground_state": {"method": "r²SCAN", "program": "our DFT code", "energy_above_hull_meV_per_atom": 0, "magnetic_order": "none"}, "notes_on_the_results": {"notes": ["Aligned by the mean electrostatic potential, HSE06's valence-band top lies 0.78 eV below r²SCAN's, and its conduction-band bottom 0.59 eV above r²SCAN's, whose gap is 5.46 eV with the supercell's settings. The chemical potentials are bounded by the crystal's competing phases, calculated in our DFT code with r²SCAN at 0 K, and by O₂ at 1000 K and 1 bar, with free energies from CODATA and the NIST-JANAF tables. Any lower form of its own formula is ignored.", "p-type limit: 1.48 eV, counted from the valence-band top into the gap. With the Fermi level there, the O vacancy (2+) costs nothing. This is in the growth that favours p-type doping most, with chemical potentials, counted from the elements at 0 K, of −6.26 eV for Ba, −8.22 eV for Sc, −6.86 eV for Si and −1.10 eV for O, in equilibrium with O₂ gas at 1000 K and 1 bar, solid BaSc₄Si₅O₁₇ (structure by analogy) and solid SiO₂ from the Materials Project.", "In that growth, with the Fermi level at the valence-band top, the formation energies, in the order in which the donors would pin it, are −2.97 eV for the O vacancy (2+), −4.18 eV for Sc on O (5+), −2.54 eV for Ba on O (4+), −3.44 eV for Si on O (6+), −1.75 eV for interstitial Si (4+), −3.01 eV for the Si₃O₁₀ vacancy (8+), −0.79 eV for Sc on O (4+, spin 1/2), −0.12 eV for Sc on Ba (+), −0.34 eV for interstitial Sc (3+), −0.47 eV for Si on O (5+, spin 1/2), −0.38 eV for the Si₃O₁₀ vacancy (7+, spin 1/2), 0.96 eV for Si on O (4+), 0.24 eV for Si on Sc (+), 1.80 eV for interstitial Si (3+, spin 1/2), 2.08 eV for Ba on O (3+, spin 1/2), 3.36 eV for Sc on O (3+), 2.45 eV for interstitial Ba (2+), 4.53 eV for Si on O (3+, spin 1/2), 3.04 eV for interstitial Sc (2+, spin 1/2), 4.85 eV for O on Si (3+, spin 1/2), 5.70 eV for O on Si (2+, spin 1), 6.90 eV for Sc on O (2+, spin 1/2), 7.08 eV for Ba on O (2+), 7.66 eV for Si on O (2+), 6.86 eV for O on Si (+, spin 1/2), 7.30 eV for O on Ba (+, spin 3/2), 7.38 eV for interstitial Ba (+, spin 1/2), 8.32 eV for O on Sc (+, spin 1), 11.85 eV for Sc on O (+, spin 1) and 11.93 eV for Ba on O (+, spin 1/2). Around the O vacancy (2+), its 2 nearest Si (at first 1.63 to 1.66 Å away) move about 0.85 Å outwards.", "n-type limit: 1.07 eV, counted from the conduction-band bottom into the gap. With the Fermi level there, the Ba vacancy (2−) costs nothing. This is in the growth that favours n-type doping most, with chemical potentials, counted from the elements at 0 K, of −2.12 eV for Ba, −2.60 eV for Sc, 0.00 eV for Si and −4.70 eV for O, in equilibrium with elemental Si, solid BaSiO₃ from the Materials Project and solid Sc₂O₃ from the Materials Project.", "In that growth, with the Fermi level at the conduction-band bottom, the formation energies, in the order in which the acceptors would pin it, are −2.14 eV for the Ba vacancy (2−), −2.43 eV for the Sc vacancy (3−), −3.12 eV for the Si vacancy (4−), −1.51 eV for interstitial O (2−), −2.15 eV for O on Ba (4−), −3.20 eV for O on Si (6−), −0.28 eV for Sc on Si (−), −0.19 eV for Ba on Sc (−), 0.20 eV for O on Si (5−, spin 1/2), 1.21 eV for O on Sc (4−, spin 1/2), 0.92 eV for the Si vacancy (3−, spin 1/2), 0.80 eV for Si on O (2−), 1.71 eV for Si on O (4−), 1.52 eV for O on Ba (3−, spin 1/2), 2.40 eV for O on Si (4−), 2.08 eV for the Sc vacancy (2−, spin 1/2), 3.61 eV for O on Sc (3−), 5.82 eV for O on Si (3−, spin 1/2), 5.98 eV for Sc on O (3−), 4.48 eV for O on Ba (2−), 10.20 eV for Ba on O (4−), 5.13 eV for Sc on O (2−, spin 1/2), 2.71 eV for interstitial O (−, spin 1/2), 2.76 eV for Si on O (−, spin 1/2), 8.53 eV for Ba on O (3−, spin 3/2), 7.17 eV for O on Sc (2−, spin 1/2), 4.06 eV for the Ba vacancy (−, spin 1/2), 8.88 eV for Ba on O (2−, spin 1), 9.31 eV for O on Si (2−), 6.74 eV for Sc on O (−, spin 1), 8.44 eV for O on Ba (−, spin 1/2), 9.50 eV for Ba on O (−, spin 1/2), 11.25 eV for O on Sc (−) and 13.86 eV for O on Si (−, spin 1/2). Where a defect costs more at a greater charge, by these energies it never takes that charge with the Fermi level in the gap. For O on Sc (5−) there is only a rough estimate from PBEsol, by which it would pin the Fermi level later. Around the Ba vacancy (2−), its 8 nearest O (at first 2.70 to 2.97 Å away) move about 0.1 Å outwards.", "HSE06 often falls short in a gap this wide. DD-RSH-CAM, a hybrid whose exact exchange follows the crystal's screening in r²SCAN, puts the band edges 8.8 eV apart, by our DFT code and without spin–orbit coupling. In oxides that is often 0.5 eV or more too wide. With its edges in place of HSE06's, the same defects would give a p-type limit of 2.79 eV and an n-type limit of 1.70 eV. In our tests on four oxides and nitrides, published n-type limits lay within about 0.2 eV of DD-RSH-CAM's, and three p-type ones between the two hybrids'.", "The O vacancy (3+), O on Ba (2+), O on Sc (3+), O on Sc (2+) and O on Si (4+) are left out, since each doesn't hold that charge here, and takes electrons from the valence band or from distant atoms. Sc on Si (2−) and Si on O (3−) are left out, since each doesn't hold that charge here, and gives electrons to the conduction band or to distant atoms. Si on O (+) is left out, since it gave no energy, so a limit may in truth lie deeper in the gap. Whether a defect holds a charge was tested only in PBEsol or r²SCAN, so a state that is left out might be held with the Fermi level between r²SCAN's band edge and HSE06's. One of the runs for each of O on Ba (2+), O on Si (4+), Si on O (4+), O on Ba (4−) and O on Sc (5−) gave no usable energy, so a cheaper form may have been missed. A hole or an electron in a wide orbital that is made of a band's own states is taken to move with that band's edge from r²SCAN to HSE06. The formation energies above include that change, which is 1.57 eV for O on Ba (+, spin 3/2), 1.57 eV for O on Sc (+, spin 1), 0.78 eV for the Ba vacancy (−, spin 1/2) and 1.19 eV for Ba on O (4−)."]}, "run_times": {"this_property": ["Our DFT code, r²SCAN single point (32 atoms, 24 k-points): 22 s on 4 vCPUs (AMD EPYC).", "Our DFT code, HSE06 single point with band energies (32 atoms, 12 k-points, bands at 3 k-points): 1.8 min on 16 vCPUs (AMD EPYC).", "Our DFT code, r²SCAN single point with band energies (32 atoms, 48 k-points, bands at 4 k-points): 25 s on 16 vCPUs (AMD EPYC).", "Our DFT code, r²SCAN DFPT Γ-point phonons, permittivity and Born charges with their ground state (32 atoms, 24 k-points, further k-points of its own for the field's response): 81 s on 16 vCPUs (AMD EPYC).", "pydefect, finite-size charge corrections, 233 runs: 2 to 4 s each on 4 vCPUs, summing to 9.6 min.", "Our DFT code, r²SCAN DFPT permittivity and Born charges with their ground state (32 atoms, 24 k-points, further k-points of its own for the field's response): 26 s on 16 vCPUs (AMD EPYC).", "Our DFT code, RPA@r²SCAN dielectric matrix at one q-point with its ground state (32 atoms, 3 k-points, 1,660 empty bands, 150 eV screening cutoff): 60 s on 16 vCPUs (AMD EPYC).", "Our DFT code, DD-RSH-CAM single point (32 atoms, 12 k-points): 87 s on 16 vCPUs (AMD EPYC).", "Our DFT code, DD-RSH-CAM's screened stand-in single point with band energies (32 atoms, 12 k-points, bands at 3 k-points): 2.0 min on 16 vCPUs (AMD EPYC).", "Its runs, timed or not, include those on the perfect crystal, and any on an element, but not those behind its hull of competing phases."]}}